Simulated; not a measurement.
{"fragment": "CH3C(C)C(CH)CH3", "formula": "C6H7", "face": "CsCl-type RuSi(110)", "about": "Part of a network of reactions for the thermal atomic layer deposition of RuSi on itself. The slab was cut from the crystal at rev-vdW-DF2's lattice (a = 2.931 Å), and is 6.3 Å thick, with its lowest 50% of atoms held and Ru and Si outermost. In rev-vdW-DF2 it had the lowest surface energy of 8 endings of 5 low-index faces that aren't polar, each in its smallest cell, at chemical potentials midway between those of the film's equilibria with its two neighbouring solids. In rev-vdW-DF2's tests of this slab with Cl, CO and an adatom, a finer k-mesh than the energies' moved an energy of adsorption by up to 0.03 eV (1.5%), a wider cell (where the site was the same) by 0.02 eV (1.1%), and more held layers by 0.04 eV (2.2%), where the percentages are of those energies' mean size. The film is taken to be this form of the crystal, though it may grow in another, or be amorphous.", "method": "Plane-wave PAW DFT. rev-vdW-DF2 made the structures and vibrations, from starts that learned potentials proposed, and r²SCAN+rVV10, optB88-vdW and RPBE are single points on those structures. optB88-vdW is close kin to rev-vdW-DF2, so their agreement shows little, and RPBE has no dispersion, so it binds large fragments too weakly. A star marks what is adsorbed. Each fragment is alone in its cell on a clean face, where a film that grows is crowded and rough. Energies are electronic, with no zero-point energy unless they say so. The slab is Ru32Si32, with its lowest 32 atoms held, in a cell of 0.97 nm² by 25 Å, with a dipole correction. Its k-mesh is 2×2 shifted for structures and 3×3 for energies, which are extrapolated from a Gaussian smearing of 0.2 eV. Each energy had a search for lower electronic states. rev-vdW-DF2's also tested for a magnet, and the other methods have spin only where it found one. Free molecules and solids were relaxed in rev-vdW-DF2 too, in cells and meshes of their own, and each method has one cutoff for them and the slab. Atoms count as bonded within 1.22 times the sum of their covalent radii plus 0.1 Å, and hollows of different stacking aren't told apart. Wavenumbers are with the slab held still, so by the reduced mass the stretch of a bond to one of its atoms is too low, by up to about half where that atom is much the lighter.", "search": "The learned potential PET-MAD relaxed 112 starts, which were made by docking it at random sites. It then tried 96 changes to the lowest. Another learned potential relaxed 144 more starts. DFT relaxed 5 of the proposed structures.", "known_errors": ["Against 9 binding energies of H, O and small molecules on Ru, Rh and Ir, derived from measurements, the mean absolute error was 0.33 eV (29% of the mean size) in rev-vdW-DF2, 0.49 (43%) in r²SCAN+rVV10, 0.33 (29%) in optB88-vdW and 0.29 (25%) in RPBE. In rev-vdW-DF2, all of them were too strong. RPBE's error is mostly that of NH₃ and two alkanes, which it binds too weakly or not at all. In rev-vdW-DF2, 7 differences between them of over 0.2 eV (0.61 on average) were 25% off, and 100% had the right sign. So rev-vdW-DF2 missed our pass mark (0.2 eV and 25%, with differences under 50% off and 85% right in sign). Trends between faces are barely tested. No measured case had a halogen, a precursor or a large ligand, or was on Mo or a compound.", "A random 75 early fragments were searched again, about three times as hard and from another seed. In rev-vdW-DF2 that found a state over 0.1 eV lower (3% of a mean formation energy) in 6 of them, by at most 0.8 eV. The larger ones among them had had about 50 to 65 starts on PET-MAD, where later ones have 112."], "first_starts_that_became_something_else_on_PET-MAD": {"cyclo[C(CH3)C(CH3)CCH]*": 4}, "formation_energy_eV": {"reaction": "6 CH4(g) → CH3C(C)C(CH)CH3* + 8.5 H2(g)", "rev-vdW-DF2": 5.91, "r²SCAN+rVV10": 6.54, "optB88-vdW": 6.0, "RPBE": 8.18, "range": "2.27 eV, 34% of their mean size (0.63 eV without RPBE)", "signs": "agree"}, "in_rev-vdW-DF2": {"bonded": "C to 2 Ru and 1 Si (×2); C to 1 Ru (×2)", "bonds_to_the_slab_Å": {"C1–Si(s)": [1.82], "C1–Ru(s)": [2.07, 2.15], "C2–Ru(s)": [2.32], "C7–Ru(s)": [2.29], "C8–Si(s)": [1.86], "C8–Ru(s)": [2.26, 2.33]}, "own_bonds_Å": {"C1–C2": 1.43, "C2–C3": 1.51, "C2–C7": 1.44, "C7–C8": 1.45, "C8–H9": 1.14, "C7–C10": 1.51}, "bader_charge_e": -1.81, "bader_charges_e": {"C1": -1.03, "C2": -0.02, "C3": 0.02, "C7": -0.05, "C8": -0.89, "C10": 0.02}, "work_function_eV": {"clean": 5.14, "with_it": 4.1}, "d_band_centre_of_the_bonded_atoms_when_clean_eV": -1.33, "largest_move_of_a_slab_atom_Å": 0.32, "wavenumbers_cm-1": "102 117 152 155 204 287 309 323 336 402 476 532 549 596 665 796 834 983 988 996 1009 1062 1167 1247 1334 1348 1357 1363 1414 1429 1433 1448 2473 2932 2934 2984 2999 3027 3038", "poses_and_their_eV_above_it_on_the_structures_mesh": [["C to 2 Ru and 1 Si (×2); C to 1 Ru (×2)", 0.0], ["C to 2 Ru and 1 Si; C to 1 Ru; C to 1 Ru and 1 Si", 0.05], ["C to 2 Ru and 1 Si; C to 1 Ru (×2); C to 1 Ru and 1 Si", 0.07], ["C to 2 Ru and 1 Si; C to 1 Ru; C to 1 Ru and 1 Si", 0.18], ["C to 1 Ru and 2 Si; C to 1 Ru; C to 1 Ru and 1 Si", 0.34]], "structure_Å": "C1 0.00 0.00 1.06; C2 0.90 0.17 2.15; C3 1.07 -0.93 3.17; H4 0.33 -1.72 2.99; H5 0.94 -0.53 4.18; H6 2.07 -1.39 3.12; C7 1.74 1.33 2.22; C8 1.65 2.46 1.32; H9 2.42 3.24 1.64; C10 2.82 1.36 3.28; H11 3.54 2.17 3.09; H12 3.37 0.42 3.34; H13 2.36 1.53 4.27; Si(s) -1.16 0.93 0.01; Ru(s) 1.80 0.59 0.05; Ru(s) 0.00 -1.70 -0.12; Si(s) 0.49 3.20 0.07; Ru(s) 3.40 3.04 -0.12"}, "run_times": ["a search for a fragment's poses with the learned potential PET-MAD (77 atoms): 487 s on 16 vCPUs (AMD EPYC).", "relaxations with a learned potential, and not DFT (77 atoms): 26 s on one shared H100.", "rev-vdW-DF2 relaxation of a slab, 6 runs (64 to 77 atoms): 22 to 248 s each on 16 vCPUs (AMD EPYC, Intel Xeon).", "rev-vdW-DF2 single point on a slab, with a search for lower electronic states, 4 runs (64 to 77 atoms): 13 to 212 s each on 16 vCPUs (AMD EPYC).", "r²SCAN+rVV10 single point on a slab, with a search for lower electronic states, 2 runs (64 to 77 atoms): 79 to 89 s each on 16 vCPUs (AMD EPYC).", "optB88-vdW single point on a slab, with a search for lower electronic states, 2 runs (64 to 77 atoms): 22 to 78 s each on 16 vCPUs (AMD EPYC, Intel Xeon).", "RPBE single point on a slab, with a search for lower electronic states, 2 runs (64 to 77 atoms): 19 to 23 s each on 16 vCPUs (AMD EPYC).", "rev-vdW-DF2 force constants of an adsorbate by finite differences in the DFT code, 3 runs (77 atoms): 269 to 740 s each on 16 vCPUs (AMD EPYC, Intel Xeon)."]}